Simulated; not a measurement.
{"formula": "MgScGaO4", "space_group": "Imma", "property": "point defect", "of": {"defect": "Li on Mg's site"}, "method": {"name": "HSE06 supercell at one k-point, with the atoms held where r²SCAN left them after a search in PBEsol, and corrected for its size", "program": "VASP 6.6.1, with our DFT code for the band gap and the permittivities, and pydefect 0.10.1 for the correction", "known_error": "Only two deep acceptors' levels were checked, which were 0.06 and 0.13 eV deeper than measured; it binds localised holes less deeply than our study in r²SCAN, by up to 2 eV in the widest gaps."}, "notes": ["Charges from +1 to −1 were calculated, in a supercell of 84 atoms whose images lie 10.3 Å apart. There, at one mean-value k-point, away from Γ, VASP relaxed nine defect structures with PBEsol, and then, with r²SCAN, the best at each charge that the defect held. A relaxation stops, often at its first step in the second functional, once it is predicted to gain under 4 meV more in the first or 8 meV in the second, and that gain is counted. One that runs out of steps may have up to 50 meV left. The size correction (after Kumagai and Oba) uses a static permittivity of 11.2 to 12.2 by axis.", "Only the nearest neighbours are listed, so longer bonds may be left out.", "The remaining notes are on the crystal's structure and ground state.", "The gap in r²SCAN is typically 20 to 30% too narrow, by our tests."], "caution": "Some of these results are doubtful; see the notes after them.", "structure": {"cell": {"a": 5.943, "b": 6.068, "c": 8.454}, "sites": [["Mg", "4c", 0.25, 0.25, 0.25], ["Sc", "4a", 0, 0, 0], ["Ga", "4e", 0, 0.25, 0.6293], ["O", "8h", 0, 0.007, 0.2468], ["O", "8i", 0.2435, 0.25, 0.0031]], "relaxed_in": "r²SCAN", "starting_structure": "a calculated one from the Alexandria database"}, "values": {"host_band_gap_eV": 4.78, "stable_charges": [0, -1], "further_charges_may_be_stable": true, "transition_levels": [{"charges": "0/-1", "above_valence_band_eV": 0.87, "below_conduction_band_eV": 3.9}]}, "ground_state": {"method": "r²SCAN", "program": "our DFT code", "energy_above_hull_meV_per_atom": 36, "magnetic_order": "none"}, "notes_on_the_results": {"notes": ["VASP then ran HSE06 on two of the defect's structures and on the perfect cell, with the atoms held. Those are the states that were stable in r²SCAN or might become so, and the hybrid hasn't tested any other charge. The valence-band top is the perfect cell's highest level, moved by r²SCAN's step from its k-point to the true top, and the gap of 4.8 eV is HSE06's by our DFT code.", "As the Fermi level rises through the gap, the defect's charge goes from 0 to −1. (0/−1) lies 0.87 eV above the valence-band top and 3.90 eV below the conduction-band bottom. No positive state was found to be stable in the gap (but no starting structure put a second hole into the first one's distortion).", "Counting from the valence-band top, the study from r²SCAN's energies, in the same gap, has (0/−1) at 1.35 eV. That study's energy at a charge of 0 isn't plain r²SCAN's, whose self-interaction tends to spread a carrier. The trapped hole's energy is taken from its orbital, as calculated in the same structure without that carrier.", "At a charge of −1, it has 6 O at 2.11 to 2.15 Å, where Mg had 6 O at 2.09 Å. At a charge of 0, with one unpaired electron and 77% of the atoms' spin on one O, it has 5 O at 1.98 to 2.18 Å, where Mg had 6 O at 2.09 Å (of which 1 O is now 2.48 Å away).", "With self-interaction taken out, the study in r²SCAN traps a hole 1.35 eV from the valence-band top, at a charge of 0. Methods can differ by half an eV or more on such a carrier, even on one structure.", "HSE06 often makes so wide a gap too narrow, by a few tenths of an eV or, in the widest, by over 2 eV, so levels may lie further from one edge or both than is given, and one just inside the true gap may be missed."]}, "run_times": {"this_property": ["Our DFT code, r²SCAN single point (14 atoms, 4×4×4 k-mesh): 8 s on 4 vCPUs (Intel Xeon).", "Our DFT code, HSE06 single point with band energies (14 atoms, 45 k-points, bands at 2 k-points): 18 s on 16 vCPUs (AMD EPYC).", "Our DFT code, r²SCAN single point with band energies (14 atoms, 5×5×5 k-mesh, bands at 4 k-points): 10 s on 4 vCPUs (Intel Xeon).", "Our DFT code, r²SCAN DFPT Γ-point phonons, permittivity and Born charges with their ground state (14 atoms, 4×4×4 k-mesh, further k-points of its own for the field's response): 21 s on 16 vCPUs (AMD EPYC).", "pydefect, finite-size charge corrections, 13 runs: 1 to 3 s each on 4 vCPUs (AMD EPYC), summing to 25 s.", "Its runs, timed or not, include those on the perfect crystal, and the semilocal search for the defect's structures."]}}